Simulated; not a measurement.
{"formula": "Ba3SrMo4O16", "space_group": "P1", "property": "orbital make-up of the electronic states", "method": {"name": "r²SCAN, with Löwdin's projections of the states", "program": "our DFT code", "known_error": "In our tests on 61 crystals, our DFT code and VASP agreed within 0.05 eV on a centre and 1 point on a share nine times in ten, but another choice of orbitals often changes a share by 10 to 60% of itself, and typically moves a centre by 0.1 eV, or by 0.3 for an early metal's d and 0.7 for a metal's p."}, "notes": ["Our DFT code projects the states on free atoms' orbitals, made orthogonal by Löwdin's method, and our own script averages over energy, so counts and shares are approximate.", "A shell's centre is the mean energy of the middle 80% of its filled states, over all its element's atoms, and its marks are the means around their 10% and 90% points. Its count includes its share of the bonds, so a formally empty shell has one too.", "What a shell has below the lowest energy that is counted, as in the 2s bands of N, O and F, is left out, so its count can be short.", "Energies are from the valence-band top, and states are counted down to −12 eV, or −17 for Ba 5p. A shell may have gaps between its marks, so its centre is a mean and needn't be a level. Weight in a distant band can pull a mark far out, and the centre too.", "The shares of the highest filled and the lowest empty state are means over any states that are degenerate with them. Those within 0.3 eV can differ, since a flatter band nearby can outweigh that state.", "The rest of the states lies in shells that aren't named, such as most elements' outer s, or in no orbital, as between the atoms. Most metals' empty p shells aren't projected on, so their neighbours' counts and shares take in part of that weight.", "The empty d shells of Ba and Sr are projected on for the shares, and not for the counts.", "The d shells of Ba and Sr are wide enough to take in part of the neighbours' states, so their weight in the filled states can be too high.", "These states are calculated without spin–orbit coupling, which would split Ba 5p.", "The remaining notes are on the crystal's structure and ground state.", "In a wide-gap oxide of Ti, V, Nb, Ta, Mo or W, the gap in r²SCAN is typically 0 to 15% below the measured edge of absorption, by our tests."], "values": {"filled_shells": {"Ba 5p": {"electrons_per_atom": 5.9, "centre_eV": -9.62, "lower_mark_eV": -9.8, "upper_mark_eV": -8.5}, "Mo 4d": {"electrons_per_atom": 3.4, "centre_eV": -3.35, "lower_mark_eV": -3.9, "upper_mark_eV": -2.9}, "O 2p": {"electrons_per_atom": 4.9, "centre_eV": -1.66, "lower_mark_eV": -3.6, "upper_mark_eV": -0.3}}, "shares_within_0.3_eV_of_the_valence_band_top_percent": {"O 2p": 97, "Ba 5d": 1, "the rest": 2}, "shares_within_0.3_eV_of_the_conduction_band_bottom_percent": {"Mo 4d": 56, "O 2p": 31, "Ba 5d": 6, "Sr 4d": 2, "the rest": 5}, "shares_of_the_highest_filled_state_percent": {"O 2p": 98, "the rest": 2}, "shares_of_the_lowest_empty_state_percent": {"Mo 4d": 57, "O 2p": 25, "Ba 5d": 6, "Sr 4d": 2, "the rest": 9}}, "structure": {"cell": {"a": 5.561, "b": 7.418, "c": 10.814, "alpha": 72.61, "beta": 75.07, "gamma": 68}, "sites": [["Ba", "1a", 0, 0, 0], ["Ba", "1a", 0.0032, 0.5022, 0.4957], ["Ba", "1a", 0.7504, 0.6244, 0.8725], ["Sr", "1a", 0.7507, 0.1268, 0.3742], ["Mo", "1a", 0.2505, 0.3705, 0.1279], ["Mo", "1a", 0.2509, 0.8815, 0.6182], ["Mo", "1a", 0.5009, 0.755, 0.2526], ["Mo", "1a", 0.5023, 0.2474, 0.743], ["O", "1a", 0.0366, 0.1095, 0.5401], ["O", "1a", 0.0513, 0.6073, 0.0522], ["O", "1a", 0.081, 0.1981, 0.1547], ["O", "1a", 0.1098, 0.6926, 0.6445], ["O", "1a", 0.1848, 0.8163, 0.3503], ["O", "1a", 0.19, 0.3037, 0.8444], ["O", "1a", 0.2941, 0.8854, 0.774], ["O", "1a", 0.3152, 0.3676, 0.2806], ["O", "1a", 0.461, 0.7572, 0.0948], ["O", "1a", 0.4605, 0.2431, 0.5867], ["O", "1a", 0.5539, 0.3141, 0.0201], ["O", "1a", 0.5649, 0.8333, 0.5175], ["O", "1a", 0.6545, 0.4285, 0.7215], ["O", "1a", 0.6596, 0.9318, 0.2333], ["O", "1a", 0.6961, 0.5156, 0.3288], ["O", "1a", 0.7055, 0.0152, 0.8218]], "relaxed_in": "r²SCAN", "starting_structure": "a calculated one from the Materials Project"}, "ground_state": {"method": "r²SCAN", "program": "our DFT code", "energy_above_hull_meV_per_atom": 5, "magnetic_order": "none"}, "notes_on_the_results": {"notes": ["The highest energy at which Ba 5p holds most of the states is −9.47 eV, and the next band begins 5.35 eV above that."]}, "run_times": {"this_property": ["Our DFT code, r²SCAN single point with density of states, 2 runs (24 atoms, 60 k-points, 648-point k-mesh for the density of states): 3.4 to 4.3 min each on 16 vCPUs (AMD EPYC).", "Of these, the runs added for the analysis of the shells (methods run: r²SCAN) used 54 vCPU-minutes.", "Of these, the runs added for the analysis of the band edges (methods run: r²SCAN) used 68 vCPU-minutes.", "A calculation may also rest on runs that weren't added for it."]}}